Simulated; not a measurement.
{"formula": "Cd", "space_group": "P6_3/mmc", "property": "sound speeds, the Debye temperature, and rough estimates of the thermal conductivity", "method": {"name": "Christoffel's equation for sound, starting from the crystal as relaxed in optB86b-vdW", "program": "VASP 6.6.1", "run_in": "optB86b-vdW", "by_quantity": ["Debye temperature, longitudinal speed of sound, transverse speed of sound: optB86b-vdW, from the elastic constants"], "in_general": "The elastic constants, from strained cells in the ground state's own method, give the speeds and the Debye temperature. Cahill's model gives the conductivity of a glass, and Slack's formula a rough one for the crystal, with no scattering calculated and the anharmonicity guessed from Poisson's ratio. In our test on 51 measured crystals, with r²SCAN's elastic constants, Slack's was typically off by a factor of 2.6, either way. The ground state's own program gives the stresses. Our own scripts fit the elastic constants to them, and apply the published formulas."}, "values": {"longitudinal_sound_speed_of_a_polycrystal_in_km/s": 2.95, "shear_sound_speed_of_a_polycrystal_in_km/s": 1.45, "Debye_mean_of_the_sound_speeds_in_km/s": 1.6, "highest_sound_speed_in_any_direction_in_km/s": 3.4, "lowest_sound_speed_in_any_direction_in_km/s": 1.28, "acoustic_impedance_of_a_polycrystal_in_MRayl": 25.4, "Debye_temperature_from_the_elastic_constants_in_K": 171, "least_lattice_thermal_conductivity_at_300_K_by_Cahill's_model_in_W/(m_K)": 0.41, "lattice_thermal_conductivity_at_300_K_by_Slack's_formula_in_W/(m_K)": null}, "structure": {"cell": {"a": 2.988, "c": 5.594}, "sites": [["Cd", "2c", "1/3", "2/3", 0.25]], "relaxed_in": "optB86b-vdW", "starting_structure": "a measured one from the Crystallography Open Database"}, "notes_on_the_results": {"notes": ["Sound, from the elastic constants by VASP's optB86b-vdW: in a polycrystal 2.95 km/s lengthwise and 1.45 in shear, from a bulk modulus of 50.8 GPa, a shear modulus of 18.1 GPa and a density of 8.63 g/cm³. Its acoustic impedance is 25.4 MRayl.", "The three waves' speeds in km/s are 3.40, 1.67 and 1.28 along a; 2.42, 1.28 and 1.28 along c. Over all directions they range from 1.28 to 3.40.", "Debye temperature: 171 K, from a mean speed of 1.60 km/s, which is over the single crystal's directions and weights the slowest waves most.", "Cahill's model gives 0.41 W/(m K) at 300 K for the conductivity that its lattice would have as a glass, which is roughly the least that it could have.", "In optB86b-vdW it is a metal, whose electrons carry and scatter heat, so Slack's estimate is left out."]}, "run_times": {"this_calculation": ["The learned potential PET-OMat, finite-difference Hessian to precondition DFT's relaxation, 4 runs (2 atoms): 1 to 7 s each on 4 vCPUs (AMD EPYC), summing to 16 s.", "VASP, optB86b-vdW relaxation in a fixed cell for the elastic constants, 4 runs (2 atoms, 10,935 k-points): from 64 s (1 step) to 13 min (3 steps) on 16 vCPUs, summing to 25 min.", "Together these used 6.7 vCPU-hours."]}}